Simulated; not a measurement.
{"formula": "La3PdO6", "space_group": "R-3", "property": "magnetic ordering temperature, exchange couplings and magnons", "method": {"name": "r²SCAN fit to collinear orders' energies, with a classical Monte Carlo", "program": "The DFT code and UppASD 6.0.2", "known_error": "On insulators in our tests, it came within a quarter of the measured ordering temperature for 8 of 17, and was mostly too high."}, "notes": ["The couplings are from the energies of collinear orders, with the relaxed crystal held. 6 runs were made, in cells of up to 40 atoms. The k-meshes have 18 to 27 points.", "The magnons are from linear spin-wave theory without anisotropy.", "The Curie–Weiss temperature is much rougher than an ordering temperature, and can have the wrong sign where couplings compete.", "A coupling's neighbours are the number of such pairs that an atom of its first site has, on average.", "With the same couplings, quantum spins S would have mean-field and Curie–Weiss temperatures (S + 1)/S times as large as these classical ones.", "An element's sites are numbered as they come in the structure.", "The remaining notes are on the crystal's structure and ground state.", "r²SCAN can choose the wrong magnetic order, or give one to a crystal that really has none."], "caution": "Some of these results are doubtful; see the notes after them.", "structure": {"cell": {"a": 10.323, "c": 10.087}, "sites": [["La", "18f", 0.0501, 0.2682, 0.168], ["Pd", "3a", 0, 0, 0], ["Pd", "3b", 0, 0, 0.5], ["O", "18f", 0.0341, 0.2124, 0.9039], ["O", "18f", 0.0437, 0.1917, 0.3971]], "relaxed_in": "r²SCAN", "starting_structure": "a calculated one from the Alexandria database"}, "values": {"neel_temperature_K": 2.1, "mean_field_temperature_K": 2.9, "curie_weiss_temperature_K": -2.9, "model_keeps_the_order": true, "magnon_bandwidth_meV": 0.76, "fastest_magnon_speed_km_per_s": 0.49, "slowest_magnon_speed_km_per_s": 0.39, "mean_spins_with_what_they_induce_μB": {"Pd1": 2.0}, "chief_couplings": [{"pair": "Pd1–Pd1", "distance_Å": 6.84, "neighbours": 6, "spins": "opposed", "J_meV": -0.13}]}, "ground_state": {"method": "r²SCAN", "program": "dft", "energy_above_hull_meV_per_atom": 93, "magnetic_order": "antiferromagnetic"}, "notes_on_the_results": {"notes": ["They are fitted to E = −Σ J e·e over pairs of unit vectors, so a positive J favours parallel spins. There are 2 couplings, out to 9.0 Å, which take in those of longer bonds. Of the couplings, 1 is too small to tell from none, and taken as none. The fit misses the energies by 0.04 meV per spin, where those energies span 0.77 meV per spin. So large a misfit could hide weak couplings that matter, so the results are rough.", "All of one atom's couplings add up to: Pd1 +0.76 meV. In such a sum each counts as positive where it favours this order. In the model, parallel spins lie 0.76 meV per spin above this order, with the structure held.", "In the model this order is stable against every small turn, so no spiral, canting or other order lies lower.", "The remaining notes are on the crystal's structure and ground state.", "Without a U, the gap in r²SCAN of a compound with moments on an open d shell can be several times too narrow."]}, "run_times": {"this_property": ["r²SCAN single point, 6 runs (40 atoms, spin-polarised): from 13 s (3×3×3 k-mesh) to 22 s (18 k-points) on 16 vCPUs (AMD EPYC), summing to 1.7 min.", "UppASD, classical Heisenberg Monte Carlo temperature scan with the model's ground state and spin waves (2 spins and 6 couplings per cell, supercells of some thousands of spins): 23 s on 16 vCPUs (AMD EPYC).", "Together these used 33 vCPU-minutes."]}}